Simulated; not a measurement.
{"formula": "Pb3IrO7", "space_group": "Cmcm", "property": "refractive index and optical absorption", "method": {"name": "r²SCAN by independent particles, moved to HSE06's gap, without excitons, local fields, phonons or spin–orbit coupling", "program": "dft", "known_error": "In our test on PbTe, whose gap spin–orbit coupling nearly closes, this method falsely made it a solar cell of 28% efficiency."}, "notes": ["Spin–orbit coupling, which is left out, may change the gap and this spectrum.", "The onsets share the error of HSE06's gap. In our one test on a magnet of a 4d or 5d metal HSE06's gap was about 2 eV wider than the measured one, and in 44 magnetic insulators of 3d metals it missed by 0.7 eV on average.", "The remaining notes are on the crystal's structure and ground state.", "With spin–orbit coupling a gap in r²SCAN is usually too narrow, so it needn't be nearer the real one than the gap without.", "The magnetic orders were compared without spin–orbit coupling, which is strong on Ir, and can change which is lowest.", "r²SCAN can choose the wrong magnetic order, or give one to a crystal that really has none."], "caution": "Some of these results are doubtful; see the notes after them.", "structure": {"cell": {"a": 10.5, "b": 7.585, "c": 7.474}, "sites": [["Pb", "4a", 0, 0, 0], ["Pb", "8g", 0.2229, 0.2729, 0.25], ["Ir", "4b", 0, 0.5, 0], ["O", "4c", 0, 0.4146, 0.25], ["O", "8g", 0.1581, 0.0031, 0.25], ["O", "16h", 0.1292, 0.3158, 0.5258]], "relaxed_in": "r²SCAN", "starting_structure": "a calculated one from the Alexandria database"}, "values": {"refractive_index_at_long_wavelengths": 3.97, "electronic_permittivity": 15.8, "refractive_index_at_589_nm": 2.63, "refractive_index_at_589_nm_by_polarisation": {"along a": 2.35, "along b": 2.92, "along c": 2.61}, "birefringence_at_long_wavelengths": 0.792, "birefringence_at_589_nm": 0.48, "abbe_number": null, "onset_of_direct_absorption_at_1_per_μm_eV": 0.76, "onset_above_band_gap_eV": 0.04, "onset_of_direct_absorption_at_10_per_μm_eV": 1.0, "direct_absorption_at_589_nm_per_μm": 44, "efficiency_of_an_ideal_solar_cell_0.5_μm_thick_by_direct_absorption_percent": 23.1}, "ground_state": {"method": "r²SCAN", "program": "dft", "energy_above_hull_meV_per_atom": 24, "magnetic_order": "antiferromagnetic"}, "notes_on_the_results": {"notes": ["Spin–orbit coupling takes much of r²SCAN's gap, so this spectrum, which lacks it, may be far from the real one.", "Every transition is moved up by 0.55 eV, which makes the least direct gap 0.72 eV, as in HSE06. That is also its band gap.", "The transition across r²SCAN's least direct gap is forbidden or nearly so: its Kane energy 2|p|²/m is under 0.01 eV. The first transition at that point whose mean Kane energy is 1 eV or more lies 0.60 eV higher.", "Some polarisation reaches 1 per μm at 0.72 eV, and at 0.90 eV all of them do, a spread of 0.18 eV. By axis, it is first reached at 0.72 eV along a, 0.88 eV along b and 0.90 eV along c.", "Up to 8 eV, the mean ε₂, smoothed by 0.1 eV, has peaks of 18 at 1.3 eV and 6.4 at 6.9 eV.", "Light of 589 nm lies above the direct gap, so the index there is the real part of a complex one, which we haven't tested and which can change fast with the wavelength. The mean index doesn't rise from 656 nm to 486, where it is 2.74 and 2.04, so it has no Abbe number.", "Sunlight (AM1.5G) offers 59.7 mA/cm² above the band gap of 0.72 eV, of which a film 500 nm thick on a mirror, with no reflection at its front, absorbs 57.0. With only the radiative loss of a perfect absorber with that gap, a film's efficiency would be 23.1%. That is as uncertain as the absorption near the edge.", "The shift exceeds the gap that it corrects, so the strength of the absorption near the edge is uncertain. Where that absorption is strong, the index is uncertain too, even at long wavelengths. In a magnet one shift for all transitions is crude, and those within an ion's own shell, which colour many such crystals, are missing. Its magnetic order, with its orbitals, has less symmetry than the given structure, and so adds to any difference between polarisations. Domains, or warmth, would average that part out. With Pb, spin–orbit coupling could lower the edge by anything from almost nothing to about 1.2 eV, and no value from this spectrum is corrected for that. If p, d or f levels of Pb and Ir form a band edge, spin–orbit coupling mixes them, which can brighten a weak or forbidden transition, though not one that parity forbids, and can shrink the spread between polarisations.", "The order of its spins splits polarisations that the given structure makes alike, so the spread of the onsets is unsure, and the birefringence may owe something to that order.", "HSE06 can hold up moments and open a false gap in a compound of a 4d or 5d metal that is really a metal, as many ruthenates and molybdates are.", "The remaining notes are on the crystal's structure and ground state.", "The crystal lies 24 meV per atom above another structure of this formula, one built by analogy with a form of Nd₃IrO₇, in space group Cmcm too but with its atoms arranged differently.", "Without a U, the gap in r²SCAN of a compound with moments on an open d shell can be several times too narrow."]}, "run_times": {"this_property": ["HSE06 single point with band energies, 3 runs (44 atoms, 18 k-points, spin-polarised): from 2.7 min (bands at 7 k-points) to 3.8 min (bands at 9 k-points) on 32 vCPUs (Intel Xeon), summing to 9.8 min.", "PBEsol+U single point, 5 runs (44 atoms, 4 k-points, spin-polarised): 22 to 47 s each on 4 vCPUs (Intel Xeon), summing to 2.6 min.", "PBEsol+U search for the lowest filling of the orbitals (44 atoms, 4 k-points, spin-polarised, light settings): 2.4 min on 4 vCPUs (Intel Xeon).", "r²SCAN single point with independent-particle optics (44 atoms, 160 k-points, 351 bands, k·p interpolation between the k-points, spin-polarised): 12 min on 16 vCPUs (Intel Xeon).", "r²SCAN single point with independent-particle optics (44 atoms, 160 k-points, 1 k-point for the optics, 70 empty bands, spin-polarised): 3.4 min on 16 vCPUs (Intel Xeon).", "Together these used 9.6 vCPU-hours."]}}